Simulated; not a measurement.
{"formula": "Th(SO4)(OH)2", "space_group": "Pnma", "property": "spin–orbit splittings at the band edges", "method": {"name": "r²SCAN with spin–orbit coupling", "program": "dft", "known_error": "In our tests on 11 semiconductors with no atom heavier than tellurium, r²SCAN's split-off energies were typically 5% under the measured ones (in Carrier and Wei, arXiv:cond-mat/0403409), while its gaps are usually too narrow, and its spin splittings have had only one test against measurement (Sakano et al., arXiv:1205.3005)."}, "notes": ["The bands, and so the gap, were made self-consistent with spin–orbit coupling, with no atom moved.", "The crystal has an inversion, which with time reversal keeps every level twofold, so no band's spins are split.", "Coordinates of k are in the reciprocal axes of the conventional cell.", "The remaining notes are on the crystal's structure and ground state.", "The gap in r²SCAN is typically 20 to 30% too narrow, by our tests."], "values": {"r²SCAN_gap_without_the_coupling_eV": 5.82, "r²SCAN_gap_with_the_coupling_eV": 5.75, "valence_top_at": "near k = (0, 0, 0.46)", "conduction_bottom_at": "near k = (0, 0, 0.46)", "valence_spin_splitting_meV": 0, "valence_spin_splitting_coefficient_α_eV_Å": 0, "conduction_spin_splitting_meV": 0, "conduction_spin_splitting_coefficient_α_eV_Å": 0}, "structure": {"cell": {"a": 11.752, "b": 6.065, "c": 7.11}, "sites": [["Th", "4c", 0.0633, 0.25, 0.1484], ["H", "8d", 0.1603, -0.0178, 0.8338], ["S", "4c", 0.3609, 0.25, 0.948], ["O", "4c", 0.272, 0.25, 0.0956], ["O", "4c", 0.4735, 0.25, 0.0375], ["O", "8d", 0.0881, 0.5023, 0.8979], ["O", "8d", 0.1539, 0.5516, 0.3297]], "relaxed_in": "r²SCAN", "starting_structure": "a measured one from the Crystallography Open Database"}, "ground_state": {"method": "r²SCAN", "program": "dft", "energy_above_hull_meV_per_atom": 0, "magnetic_order": "none"}, "notes_on_the_results": {"notes": ["Without the coupling, neither edge is a threefold level that lies clear of the other bands, so no split-off energy is given."]}, "run_times": {"this_property": ["r²SCAN+SOC single point with band energies (40 atoms, 16 k-points, with a search for the band edges over many further k-points): 40 s on 16 vCPUs (AMD EPYC)."]}}